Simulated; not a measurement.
{"formula": "Li2BaSnS4", "space_group": "I-42m", "property": "relaxed structure and formation energy", "method": {"name": "r²SCAN", "program": "dft", "known_error": "On compounds other than oxides and halides in our tests, it missed measured formation enthalpies by 0.06 eV per atom and volumes by 1.6% on average. Its competing phases and elements may have used any of our builds. Put on one zero, their energies agreed within 0.13 meV per atom in nine of ten, but about one magnetic run in fifty ended in another state."}, "notes": ["A learned potential took the relaxation's first steps, and DFT finished it. No distortion of lower symmetry was looked for, except any that an order of spins or orbitals brings, so the crystal may be unstable against one.", "The values with spin–orbit coupling rest on a further run, with no atom moved. All the others leave it out.", "The hull is built from a list of measured and predicted phases of these elements, in the same method. Most of those were relaxed by a learned potential and then loosely by DFT, which in a few left the potential's cell as it was.", "The formation energy is relative to bcc Li, bcc Ba, grey Sn and orthorhombic S₈.", "Our list of phases has no other structure of this formula, so none was compared.", "The gap in r²SCAN is typically 20 to 30% too narrow, by our tests."], "values": {"formation_energy_eV_per_atom": -1.455, "energy_above_hull_meV_per_atom": 0, "cohesive_energy_eV_per_atom": 3.99, "band_gap_eV": 2.93, "gap_is_direct": true, "least_direct_gap_eV": 2.93, "density_g_per_cm3": 3.45, "volume_Å3_per_atom": 23.98, "magnetic_order": "none", "formation_energy_with_spin_orbit_eV_per_atom": -1.453, "band_gap_with_spin_orbit_eV": 2.93, "least_direct_gap_with_spin_orbit_eV": 2.93, "dimensions_of_bonding": 3, "is_polar": false, "nearest_neighbours_Å": {"Sn–S": 2.4, "Li–S": 2.54, "Ba–S": 3.19}, "neighbours": {"Li": "4 S at 2.54 Å [LiS₄, with angles of 94 and 149°]", "Ba": "8 S (4 at 3.19 and 4 at 3.36 Å) [BaS₈ triangular dodecahedron]", "Sn": "4 S at 2.40 Å [SnS₄ tetrahedron]", "S": "1 Sn at 2.40 Å, 2 Li at 2.54 Å and 2 Ba at 3.19 and 3.36 Å"}, "shortest_distances_of_other_pairs_Å": {"Li–Ba": 3.98, "Li–Sn": 3.98}, "lowest_mixture_of_other_formulas": [{"formula": "Li4SnS4", "space_group": "Pnma", "share_of_atoms": 0.562, "formation_energy_eV_per_atom": -1.209, "structure_is_from": "the Materials Project"}, {"formula": "Ba2SnS4", "space_group": "P2_1/c", "share_of_atoms": 0.438, "formation_energy_eV_per_atom": -1.684, "structure_is_from": "the Materials Project"}], "energy_above_that_mixture_meV_per_atom": -38}, "measured": ["Measured: band gap 3.07 eV (powder).", "Measured: band gap 3.07 eV (tetragonal).", "Measured: density 3.52 g/cm³ (tetragonal, calculated from X-ray cell)."], "structure": {"cell": {"a": 6.8, "c": 8.296}, "sites": [["Li", "4d", 0, 0.5, 0.25], ["Ba", "2a", 0, 0, 0], ["Sn", "2b", 0, 0, 0.5], ["S", "8i", 0.2023, 0.2023, 0.3309]], "relaxed_in": "r²SCAN", "before_relaxation": {"source": "a calculated one, made by putting other elements into a structure from the Materials Project or the Crystallography Open Database and relaxing it with the learned potential PET-OMat", "space_group": "I-42m", "cell": {"a": 6.806, "c": 8.425}, "sites": [["Li", "4d", 0, 0.5, 0.25], ["Ba", "2a", 0, 0, 0], ["Sn", "2b", 0, 0, 0.5], ["S", "8i", 0.2028, 0.2028, 0.3306]]}}, "notes_on_the_results": {"notes": ["Through its 4 S, Li shares edges with 4 Ba, and corners with 4 Li (Li–S–Li 143°) and 4 Sn. Through its 8 S, Ba shares edges with 8 Li and 2 Sn, and corners with 8 Ba and 4 Sn. Through its 4 S, Sn shares edges with 2 Ba, and corners with 8 Li and 4 Ba.", "The relaxed crystal is itself among the listed phases, one from our own calculations.", "No moments survive from a start with parallel spins.", "The band gap is direct, at the zone-boundary point k = (0, 0, 1). Here k is in the reciprocal axes of the conventional cell."]}, "run_times": {"relaxation_and_ground_state": ["r²SCAN single point, 3 runs (8 atoms): from 3 s (3×3×3 k-mesh) to 8 s (192 k-points) on 4 vCPUs, summing to 15 s.", "r²SCAN relaxation (8 atoms, 75 k-points, 4 steps): 6 s on 4 vCPUs (AMD EPYC).", "r²SCAN single point with band energies, 2 runs (8 atoms, 75 k-points): 4 s (bands at 10 k-points) and 12 s (bands at 59 k-points) on 4 vCPUs.", "r²SCAN+SOC single point with band energies (8 atoms, 3×3×3 k-mesh, bands at 6 k-points): 9 s on 4 vCPUs (Intel Xeon 6975P-C).", "Together these used 3.1 vCPU-minutes."]}}